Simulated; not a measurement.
{"material": "amorphous Si₀.₉Al₀.₁O₁.₉₅ on InGaAs₂", "family": "amorphous insulators on silicon, germanium and other cubic channels", "design": {"channel": "InGaAs2", "host": "Si", "guest": "Al", "share": 0.1, "nitrogen": 0}, "what": "one periodic stack of amorphous Si₀.₉Al₀.₁O₁.₉₅ and InGaAs₂(001), with two interfaces", "formula": "Al6Ga24In24As40O119Si49", "method": "A stack is periodic, with two abrupt interfaces on InGaAs₂(001), and has no native oxide, interlayer, hydrogen or fixed charge. Both of the channel's faces end in Ga and In. The insulator has just enough extra anions to take the electrons of the faces' cut bonds. The channel is an unstrained, ordered cell of eight atoms, and not a random alloy. The insulator was melted and quenched between the faces by the learned potential PET-MAD, with every mass set to 25 u, under restraints that keep the channel whole, its back bonds free of anions, the anions apart and the film unpolarised. Then r²SCAN relaxed it for up to about eight steps at one k-point, with the channel's inner planes held, and lined up the two sides by the potentials at their atoms. The insulator's edges are medians over 6 cells of the glass alone, which PET-MAD quenched and r²SCAN relaxed. They are from PBE0 with 1/ε∞ of exact exchange, in one snapshot of PET-MAD's zero-point and 300 K vibrations. The channel's edges are HSE06's at r²SCAN's lattice, with the valence edge raised as spin–orbit coupling raises r²SCAN's. The code is our DFT code, but for the channel's lattice and spin–orbit shift and the glass's ε∞, which are VASP's.", "check_against_measurements": {"summary": "This method failed its check, against internal photoemission from one group on 12 channels and photoemission from seven groups on silicon. Between channels, a change in the insulator's conduction edge over the channel's valence edge was 0.68 eV off (root mean square), where 0.5 was allowed and predicting no change gives 0.70. A change of insulator was 0.69 eV off for electrons, against 0.64, and 0.87 for holes, against 0.92. Without silica, both were about twice as far off as predicting no change. Against internal photoemission, the conduction edges of insulators other than silica lay 0.5 eV too low on silicon, on average, and 0.5 eV too high on germanium. Barriers for holes were 0.7 eV too high on average, and Al₂O₃'s and HfO₂'s on silicon 0.9 to 2.3 eV too high. Nine of the alloy channels weren't compared, SiGe among them. The channel's gap, which the barrier for electrons subtracts, is unchecked, as are the density, the permittivity and the bonds.", "properties": {}}, "caveats": ["The potential feels no long-range field, and it sets where the ions near the interface end up, and so the interface's dipole. Melting eight pairs again in r²SCAN moved their mean barriers by up to 0.7 eV, and the standard errors leave that out.", "A stack has a gap if r²SCAN gives it over 0.3 eV at its one k-point. The others are averaged in, and the mean is unsound if they are the majority.", "By our own rule, a cell is partly crystallised if its cations' strongest Bragg peak is over half a perfect crystal's. Glassy ones have 0.15 to 0.4 of it, and some lie between.", "The hybrid's gaps of these glasses can miss those of real films by about 2 eV either way. Silica's is 9.9 eV against a measured 8.9 (Afanas'ev and Stesmans, 2000)."], "this_stack": {"electron_barrier_ev": 4.482, "hole_barrier_ev": 4.313, "r2scan_gap_at_one_k_point_ev": 1.249}, "mean_of_all_stacks": {"electron_barrier_ev": 4.915, "hole_barrier_ev": 3.881, "percent_with_a_gap": 90.0}, "partly_crystallised": false, "strongest_bragg_peak_of_the_cations": 0.166, "mean_atom_of_the_channel_faces": {"bonds_to_insulator_anions": 1.938, "bonds_to_insulator_cations": 0.125, "bonds_along_the_face": 0.0, "share_with_under_four_bonds": 0.125}, "largest_force_left_ev_angstrom": 0.061, "quench_ps": 13.8, "structure_from_learned_potential": {"lattice_angstrom": [[11.782, 0.0, 0.0], [0.0, 11.782, 0.0], [0.0, 0.0, 34.017]], "sites_fractional": [["Ga", 0.0175, 0.0086, 0.4265], ["In", 0.2309, 0.1909, 0.4579], ["Ga", 0.0226, 0.5106, 0.42], ["In", 0.2727, 0.7842, 0.4367], ["Ga", 0.5078, 0.0104, 0.4197], ["In", 0.7272, 0.2324, 0.4328], ["Ga", 0.5232, 0.5393, 0.4255], ["In", 0.8041, 0.8036, 0.4364], ["As", 0.1395, 0.361, 0.3922], ["As", 0.3751, 0.1437, 0.3916], ["As", 0.121, 0.8696, 0.3869], ["As", 0.3856, 0.6441, 0.389], ["As", 0.6148, 0.381, 0.3914], ["As", 0.8903, 0.1388, 0.3898], ["As", 0.6311, 0.873, 0.3884], ["As", 0.8849, 0.6402, 0.3889], ["Ga", 0.0113, 0.2619, 0.3469], ["In", 0.2534, 0.0067, 0.3474], ["Ga", 0.004, 0.7507, 0.3447], ["In", 0.2524, 0.4994, 0.3478], ["Ga", 0.495, 0.2525, 0.3466], ["In", 0.7574, 0.0077, 0.346], ["Ga", 0.5089, 0.7558, 0.3447], ["In", 0.7535, 0.5066, 0.3468], ["As", 0.1151, 0.125, 0.3031], ["As", 0.385, 0.375, 0.3031], ["As", 0.1151, 0.625, 0.3031], ["As", 0.385, 0.875, 0.3031], ["As", 0.6151, 0.125, 0.3031], ["As", 0.885, 0.375, 0.3031], ["As", 0.6151, 0.625, 0.3031], ["As", 0.885, 0.875, 0.3031], ["Ga", 0.0, 0.0, 0.2598], ["In", 0.25, 0.25, 0.2598], ["Ga", 0.0, 0.5, 0.2598], ["In", 0.25, 0.75, 0.2598], ["Ga", 0.5, 0.0, 0.2598], ["In", 0.75, 0.25, 0.2598], ["Ga", 0.5, 0.5, 0.2598], ["In", 0.75, 0.75, 0.2598], ["As", 0.1151, 0.375, 0.2165], ["As", 0.385, 0.125, 0.2165], ["As", 0.1151, 0.875, 0.2165], ["As", 0.385, 0.625, 0.2165], ["As", 0.6151, 0.375, 0.2165], ["As", 0.885, 0.125, 0.2165], ["As", 0.6151, 0.875, 0.2165], ["As", 0.885, 0.625, 0.2165], ["Ga", 0.0, 0.25, 0.1732], ["In", 0.25, 0.0, 0.1732], ["Ga", 0.0, 0.75, 0.1732], ["In", 0.25, 0.5, 0.1732], ["Ga", 0.5, 0.25, 0.1732], ["In", 0.75, 0.0, 0.1732], ["Ga", 0.5, 0.75, 0.1732], ["In", 0.75, 0.5, 0.1732], ["As", 0.1151, 0.125, 0.1299], ["As", 0.385, 0.375, 0.1299], ["As", 0.1151, 0.625, 0.1299], ["As", 0.385, 0.875, 0.1299], ["As", 0.6151, 0.125, 0.1299], ["As", 0.885, 0.375, 0.1299], ["As", 0.6151, 0.625, 0.1299], ["As", 0.885, 0.875, 0.1299], ["Ga", 0.9904, 0.0124, 0.088], ["In", 0.2434, 0.2561, 0.0843], ["Ga", 0.9981, 0.4955, 0.0849], ["In", 0.2502, 0.75, 0.0891], ["Ga", 0.4901, 0.0072, 0.089], ["In", 0.7495, 0.254, 0.0841], ["Ga", 0.4973, 0.503, 0.0885], ["In", 0.744, 0.7564, 0.0872], ["As", 0.1143, 0.3792, 0.0373], ["As", 0.3661, 0.1153, 0.0405], ["As", 0.1057, 0.8776, 0.0527], ["As", 0.3763, 0.6189, 0.0475], ["As", 0.6075, 0.3883, 0.0409], ["As", 0.8756, 0.1208, 0.0397], ["As", 0.6059, 0.8889, 0.0483], ["As", 0.8674, 0.6186, 0.0442], ["Ga", 0.9817, 0.2569, 0.9981], ["In", 0.2383, 0.9553, 0.9994], ["Ga", 0.0093, 0.7334, 0.0129], ["In", 0.2338, 0.5302, 0.9956], ["Ga", 0.5243, 0.2171, 0.0118], ["In", 0.721, 0.0091, 0.9972], ["Ga", 0.4806, 0.7618, 0.0126], ["In", 0.7047, 0.5465, 0.9954], ["O", 0.0385, 0.0774, 0.8845], ["Si", 0.7294, 0.7743, 0.7409], ["O", 0.6846, 0.6159, 0.5397], ["O", 0.7571, 0.5033, 0.935], ["Si", 0.7187, 0.5816, 0.8934], ["O", 0.3928, 0.281, 0.7444], ["Si", 0.6641, 0.2844, 0.5389], ["O", 0.7586, 0.3045, 0.5712], ["O", 0.7141, 0.7668, 0.4841], ["O", 0.2008, 0.8382, 0.7332], ["O", 0.2712, 0.539, 0.6413], ["Si", 0.9902, 0.801, 0.5479], ["O", 0.8458, 0.3868, 0.6484], ["Si", 0.047, 0.7213, 0.629], ["O", 0.674, 0.2239, 0.7657], ["O", 0.9596, 0.1341, 0.5076], ["Si", 0.3298, 0.0776, 0.6404], ["Si", 0.892, 0.8727, 0.7968], ["O", 0.7666, 0.8631, 0.7763], ["O", 0.5152, 0.8234, 0.9212], ["O", 0.1516, 0.3675, 0.6148], ["O", 0.772, 0.2458, 0.8367], ["Si", 0.2247, 0.7459, 0.6985], ["Si", 0.9178, 0.0128, 0.8755], ["Si", 0.9268, 0.6261, 0.8359], ["O", 0.7316, 0.5805, 0.6693], ["O", 0.52, 0.7494, 0.5209], ["O", 0.3652, 0.1161, 0.6858], ["Al", 0.7929, 0.4154, 0.602], ["Si", 0.0031, 0.8506, 0.937], ["Si", 0.0696, 0.2041, 0.7001], ["Al", 0.4822, 0.4712, 0.8616], ["O", 0.3609, 0.1211, 0.4938], ["Si", 0.9771, 0.4602, 0.5024], ["Al", 0.1849, 0.5702, 0.7628], ["O", 0.9191, 0.9041, 0.9046], ["O", 0.0421, 0.1693, 0.9587], ["O", 0.394, 0.7227, 0.6138], ["O", 0.1384, 0.7633, 0.6614], ["Si", 0.7776, 0.2288, 0.884], ["O", 0.5798, 0.5844, 0.4711], ["O", 0.7544, 0.894, 0.6282], ["O", 0.9648, 0.3516, 0.5312], ["Si", 0.7839, 0.4533, 0.6828], ["Si", 0.3248, 0.0771, 0.89], ["O", 0.0523, 0.7457, 0.5103], ["O", 0.9696, 0.9125, 0.7595], ["O", 0.8307, 0.0676, 0.7279], ["O", 0.667, 0.0563, 0.8127], ["Si", 0.3167, 0.5948, 0.9147], ["O", 0.051, 0.7321, 0.9205], ["O", 0.4891, 0.5682, 0.6595], ["O", 0.2778, 0.1016, 0.7623], ["O", 0.4433, 0.0341, 0.8057], ["O", 0.2456, 0.9143, 0.8041], ["O", 0.9351, 0.9343, 0.6789], ["O", 0.5715, 0.3878, 0.542], ["O", 0.1443, 0.045, 0.4512], ["Si", 0.5324, 0.4147, 0.5867], ["Si", 0.5258, 0.2386, 0.882], ["Si", 0.6262, 0.9354, 0.6205], ["O", 0.6291, 0.0759, 0.6219], ["Si", 0.9453, 0.9953, 0.7217], ["O", 0.0635, 0.7904, 0.5881], ["Si", 0.5423, 0.1584, 0.5981], ["O", 0.2715, 0.455, 0.7755], ["O", 0.9255, 0.7547, 0.818], ["O", 0.4584, 0.3521, 0.8901], ["O", 0.306, 0.7333, 0.9172], ["O", 0.9773, 0.5121, 0.9275], ["O", 0.7994, 0.6631, 0.7488], ["O", 0.8776, 0.5536, 0.5097], ["Si", 0.563, 0.9816, 0.793], ["O", 0.3191, 0.9401, 0.6373], ["O", 0.6969, 0.2408, 0.4957], ["Si", 0.6652, 0.1979, 0.8118], ["Si", 0.5618, 0.5107, 0.7803], ["Si", 0.1424, 0.4867, 0.6388], ["Si", 0.5144, 0.7523, 0.7804], ["O", 0.7673, 0.021, 0.5161], ["O", 0.5791, 0.8982, 0.5771], ["O", 0.1851, 0.5496, 0.9156], ["O", 0.4483, 0.1324, 0.8964], ["O", 0.3824, 0.5681, 0.8752], ["O", 0.5909, 0.1648, 0.5515], ["Si", 0.1166, 0.2328, 0.6162], ["O", 0.9174, 0.7419, 0.6445], ["O", 0.4805, 0.4886, 0.7421], ["O", 0.5582, 0.853, 0.8091], ["O", 0.8606, 0.3269, 0.9012], ["O", 0.9665, 0.9331, 0.5388], ["O", 0.3352, 0.9466, 0.9049], ["Si", 0.0627, 0.6018, 0.9054], ["O", 0.622, 0.5158, 0.871], ["O", 0.0783, 0.4571, 0.6796], ["O", 0.275, 0.0937, 0.8459], ["O", 0.5233, 0.292, 0.609], ["O", 0.3554, 0.7717, 0.6846], ["Si", 0.401, 0.8311, 0.6456], ["O", 0.4756, 0.4273, 0.8083], ["Si", 0.2489, 0.8015, 0.7765], ["O", 0.957, 0.4204, 0.4576], ["O", 0.8692, 0.4639, 0.7205], ["O", 0.3926, 0.9252, 0.4534], ["O", 0.0987, 0.5262, 0.5099], ["O", 0.4299, 0.5035, 0.5897], ["O", 0.1067, 0.9532, 0.9451], ["O", 0.5987, 0.6984, 0.9801], ["O", 0.586, 0.0009, 0.7464], ["O", 0.8233, 0.1012, 0.8916], ["Si", 0.3073, 0.0367, 0.8033], ["O", 0.9407, 0.8309, 0.9781], ["O", 0.0606, 0.1979, 0.5747], ["O", 0.687, 0.4686, 0.7764], ["O", 0.5374, 0.9784, 0.5074], ["O", 0.2578, 0.6959, 0.4881], ["O", 0.8488, 0.5368, 0.5848], ["O", 0.2005, 0.2415, 0.7074], ["O", 0.0451, 0.6037, 0.8588], ["O", 0.8835, 0.3653, 0.9776], ["O", 0.15, 0.2609, 0.5042], ["Si", 0.3124, 0.1816, 0.7251], ["Si", 0.8766, 0.4223, 0.9348], ["Si", 0.8996, 0.0095, 0.5072], ["O", 0.6172, 0.0932, 0.449], ["O", 0.5435, 0.6323, 0.8015], ["Si", 0.6324, 0.7866, 0.9422], ["O", 0.593, 0.7541, 0.7413], ["O", 0.4213, 0.1034, 0.6055], ["Si", 0.5041, 0.8725, 0.5392], ["O", 0.6912, 0.7021, 0.9123], ["O", 0.8687, 0.7397, 0.5542], ["O", 0.6231, 0.146, 0.983], ["O", 0.3836, 0.7694, 0.7709], ["Al", 0.6449, 0.0852, 0.5009], ["O", 0.0566, 0.5016, 0.7552], ["O", 0.0525, 0.0797, 0.7181], ["O", 0.0346, 0.2127, 0.6541], ["O", 0.8322, 0.61, 0.8705], ["O", 0.8993, 0.9722, 0.8307], ["O", 0.9964, 0.2948, 0.7251], ["O", 0.7058, 0.8926, 0.9542], ["Si", 0.8422, 0.8457, 0.6617], ["O", 0.638, 0.471, 0.6127], ["Si", 0.0381, 0.2331, 0.5287], ["O", 0.2212, 0.1475, 0.6258], ["Si", 0.8209, 0.613, 0.5478], ["Al", 0.7002, 0.0922, 0.745], ["O", 0.2208, 0.6218, 0.7164], ["O", 0.6512, 0.4058, 0.6873], ["O", 0.5506, 0.231, 0.8348], ["O", 0.6513, 0.2365, 0.9027], ["O", 0.1857, 0.6914, 0.7929], ["Si", 0.1, 0.0889, 0.9269], ["O", 0.3752, 0.855, 0.9779], ["O", 0.2309, 0.1284, 0.9209], ["O", 0.5312, 0.8787, 0.6492], ["Si", 0.3905, 0.4051, 0.7652], ["Si", 0.3899, 0.5881, 0.626], ["Al", 0.816, 0.5305, 0.7668], ["O", 0.0682, 0.5874, 0.6193], ["O", 0.9006, 0.5267, 0.8064], ["Si", 0.3825, 0.8391, 0.9285], ["Si", 0.6261, 0.6779, 0.5021], ["O", 0.1379, 0.6718, 0.9959], ["O", 0.0957, 0.6335, 0.4428], ["O", 0.3696, 0.9104, 0.5344], ["Si", 0.0131, 0.4296, 0.7199], ["O", 0.3648, 0.5435, 0.9557], ["Si", 0.1294, 0.6479, 0.4891], ["Si", 0.3935, 0.9926, 0.4958], ["O", 0.7582, 0.8218, 0.6979], ["O", 0.9082, 0.9452, 0.4623], ["Si", 0.6123, 0.5149, 0.6598]]}, "structure_after_r2scan": {"lattice_angstrom": [[11.782, 0.0, 0.0], [0.0, 11.782, 0.0], [0.0, 0.0, 34.017]], "sites_fractional": [["Ga", 0.0205, 0.0003, 0.4269], ["In", 0.2413, 0.1726, 0.4596], ["Ga", 0.0219, 0.505, 0.4204], ["In", 0.2709, 0.7753, 0.4365], ["Ga", 0.5085, 0.0008, 0.4201], ["In", 0.7287, 0.2228, 0.4336], ["Ga", 0.526, 0.5303, 0.4241], ["In", 0.8062, 0.7965, 0.4364], ["As", 0.141, 0.3575, 0.3925], ["As", 0.3765, 0.1371, 0.3926], ["As", 0.1204, 0.8614, 0.3866], ["As", 0.3877, 0.6394, 0.3888], ["As", 0.6149, 0.3703, 0.391], ["As", 0.8937, 0.1349, 0.3911], ["As", 0.6323, 0.8661, 0.3886], ["As", 0.8844, 0.634, 0.389], ["Ga", 0.0116, 0.2617, 0.3472], ["In", 0.2507, 0.003, 0.3478], ["Ga", 0.0003, 0.7464, 0.3443], ["In", 0.2505, 0.4976, 0.3479], ["Ga", 0.4938, 0.249, 0.3463], ["In", 0.7569, 0.0064, 0.3469], ["Ga", 0.5077, 0.7535, 0.3447], ["In", 0.7508, 0.5026, 0.3471], ["As", 0.1151, 0.125, 0.3031], ["As", 0.385, 0.375, 0.3031], ["As", 0.1151, 0.625, 0.3031], ["As", 0.385, 0.875, 0.3031], ["As", 0.6151, 0.125, 0.3031], ["As", 0.885, 0.375, 0.3031], ["As", 0.6151, 0.625, 0.3031], ["As", 0.885, 0.875, 0.3031], ["Ga", 0.0, 0.0, 0.2598], ["In", 0.25, 0.25, 0.2598], ["Ga", 0.0, 0.5, 0.2598], ["In", 0.25, 0.75, 0.2598], ["Ga", 0.5, 0.0, 0.2598], ["In", 0.75, 0.25, 0.2598], ["Ga", 0.5, 0.5, 0.2598], ["In", 0.75, 0.75, 0.2598], ["As", 0.1151, 0.375, 0.2165], ["As", 0.385, 0.125, 0.2165], ["As", 0.1151, 0.875, 0.2165], ["As", 0.385, 0.625, 0.2165], ["As", 0.6151, 0.375, 0.2165], ["As", 0.885, 0.125, 0.2165], ["As", 0.6151, 0.875, 0.2165], ["As", 0.885, 0.625, 0.2165], ["Ga", 0.0, 0.25, 0.1732], ["In", 0.25, 0.0, 0.1732], ["Ga", 0.0, 0.75, 0.1732], ["In", 0.25, 0.5, 0.1732], ["Ga", 0.5, 0.25, 0.1732], ["In", 0.75, 0.0, 0.1732], ["Ga", 0.5, 0.75, 0.1732], ["In", 0.75, 0.5, 0.1732], ["As", 0.1151, 0.125, 0.1299], ["As", 0.385, 0.375, 0.1299], ["As", 0.1151, 0.625, 0.1299], ["As", 0.385, 0.875, 0.1299], ["As", 0.6151, 0.125, 0.1299], ["As", 0.885, 0.375, 0.1299], ["As", 0.6151, 0.625, 0.1299], ["As", 0.885, 0.875, 0.1299], ["Ga", 0.993, 0.009, 0.0875], ["In", 0.2458, 0.2531, 0.0843], ["Ga", 0.0001, 0.4923, 0.0844], ["In", 0.2529, 0.7475, 0.0891], ["Ga", 0.4921, 0.005, 0.0883], ["In", 0.7526, 0.2509, 0.0836], ["Ga", 0.5001, 0.4999, 0.0882], ["In", 0.7476, 0.7523, 0.087], ["As", 0.1157, 0.3734, 0.0368], ["As", 0.3676, 0.1111, 0.0399], ["As", 0.1075, 0.873, 0.0518], ["As", 0.3783, 0.615, 0.0471], ["As", 0.6099, 0.3833, 0.0403], ["As", 0.8771, 0.1145, 0.0387], ["As", 0.6083, 0.8844, 0.0479], ["As", 0.8697, 0.6138, 0.0433], ["Ga", 0.9865, 0.2474, 0.9973], ["In", 0.242, 0.9507, 0.9993], ["Ga", 0.0154, 0.7254, 0.012], ["In", 0.2393, 0.5211, 0.9952], ["Ga", 0.5283, 0.2106, 0.0115], ["In", 0.7239, 0.9997, 0.9954], ["Ga", 0.4833, 0.7571, 0.0124], ["In", 0.7075, 0.5403, 0.9949], ["O", 0.05, 0.0672, 0.8831], ["Si", 0.744, 0.755, 0.7417], ["O", 0.6914, 0.5972, 0.5388], ["O", 0.7635, 0.496, 0.9341], ["Si", 0.7224, 0.5705, 0.8925], ["O", 0.4041, 0.2589, 0.7438], ["Si", 0.6696, 0.2662, 0.5397], ["O", 0.7643, 0.2851, 0.5719], ["O", 0.7235, 0.7527, 0.4849], ["O", 0.2083, 0.8142, 0.7349], ["O", 0.2759, 0.5195, 0.6423], ["Si", 0.9943, 0.7853, 0.5505], ["O", 0.8508, 0.3662, 0.6493], ["Si", 0.0511, 0.7023, 0.6311], ["O", 0.6762, 0.2044, 0.7651], ["O", 0.9664, 0.1181, 0.5083], ["Si", 0.3359, 0.0562, 0.6399], ["Si", 0.9055, 0.8567, 0.7965], ["O", 0.7786, 0.8444, 0.7772], ["O", 0.5226, 0.8307, 0.9228], ["O", 0.1569, 0.3498, 0.6152], ["O", 0.7745, 0.237, 0.8352], ["Si", 0.2327, 0.7229, 0.7001], ["Si", 0.93, 0.0025, 0.8737], ["Si", 0.933, 0.6127, 0.8367], ["O", 0.7352, 0.5574, 0.6713], ["O", 0.5265, 0.7293, 0.519], ["O", 0.3746, 0.0946, 0.685], ["Al", 0.7977, 0.3954, 0.6031], ["Si", 0.0113, 0.8403, 0.9354], ["Si", 0.0798, 0.1858, 0.7008], ["Al", 0.4924, 0.4511, 0.8613], ["O", 0.3689, 0.1034, 0.4961], ["Si", 0.9854, 0.445, 0.5023], ["Al", 0.1961, 0.5472, 0.7643], ["O", 0.9284, 0.8944, 0.9028], ["O", 0.049, 0.1604, 0.9577], ["O", 0.3993, 0.7009, 0.6144], ["O", 0.1438, 0.7397, 0.6638], ["Si", 0.7856, 0.2191, 0.8825], ["O", 0.5937, 0.5704, 0.4683], ["O", 0.7598, 0.8706, 0.6281], ["O", 0.9728, 0.3358, 0.5309], ["Si", 0.7887, 0.43, 0.6842], ["Si", 0.3311, 0.0618, 0.8897], ["O", 0.0621, 0.7296, 0.5144], ["O", 0.9803, 0.8924, 0.7582], ["O", 0.8397, 0.0502, 0.7297], ["O", 0.6787, 0.0389, 0.8119], ["Si", 0.3276, 0.5765, 0.9146], ["O", 0.0618, 0.7236, 0.918], ["O", 0.494, 0.5459, 0.6606], ["O", 0.2924, 0.0779, 0.7619], ["O", 0.4535, 0.0068, 0.8074], ["O", 0.2528, 0.8948, 0.8051], ["O", 0.9387, 0.9184, 0.6785], ["O", 0.5764, 0.3687, 0.543], ["O", 0.1492, 0.0308, 0.4519], ["Si", 0.5367, 0.3927, 0.5877], ["Si", 0.5337, 0.2178, 0.8823], ["Si", 0.6321, 0.9125, 0.6199], ["O", 0.6352, 0.0529, 0.6208], ["Si", 0.953, 0.9777, 0.7214], ["O", 0.0649, 0.7776, 0.5914], ["Si", 0.5475, 0.1358, 0.5977], ["O", 0.278, 0.4275, 0.776], ["O", 0.9414, 0.7396, 0.8177], ["O", 0.4683, 0.3327, 0.8898], ["O", 0.3257, 0.7151, 0.9169], ["O", 0.9834, 0.5039, 0.928], ["O", 0.8265, 0.6503, 0.7463], ["O", 0.888, 0.5392, 0.511], ["Si", 0.5744, 0.959, 0.7942], ["O", 0.3226, 0.9187, 0.6373], ["O", 0.7023, 0.2252, 0.4963], ["Si", 0.6698, 0.181, 0.8114], ["Si", 0.5652, 0.4946, 0.7795], ["Si", 0.147, 0.4687, 0.6393], ["Si", 0.5259, 0.733, 0.7822], ["O", 0.7722, 0.0062, 0.5161], ["O", 0.5878, 0.873, 0.5764], ["O", 0.1934, 0.5389, 0.9156], ["O", 0.4563, 0.1123, 0.8973], ["O", 0.3905, 0.5457, 0.8748], ["O", 0.5961, 0.1457, 0.5513], ["Si", 0.1237, 0.2147, 0.6167], ["O", 0.9221, 0.7204, 0.6476], ["O", 0.4826, 0.4704, 0.7419], ["O", 0.5758, 0.8305, 0.811], ["O", 0.8653, 0.32, 0.8998], ["O", 0.9693, 0.9163, 0.5397], ["O", 0.3334, 0.9298, 0.9033], ["Si", 0.0711, 0.5909, 0.9056], ["O", 0.6332, 0.4963, 0.8691], ["O", 0.0832, 0.4398, 0.6803], ["O", 0.2855, 0.0797, 0.845], ["O", 0.5276, 0.2687, 0.6093], ["O", 0.3617, 0.7519, 0.6852], ["Si", 0.4054, 0.8102, 0.6457], ["O", 0.4864, 0.4036, 0.8075], ["Si", 0.2624, 0.7816, 0.7777], ["O", 0.9615, 0.4085, 0.4574], ["O", 0.876, 0.4414, 0.7215], ["O", 0.3952, 0.9131, 0.4534], ["O", 0.1082, 0.5098, 0.5086], ["O", 0.4338, 0.4809, 0.591], ["O", 0.1123, 0.9438, 0.9442], ["O", 0.6006, 0.6928, 0.9799], ["O", 0.5959, 0.976, 0.7474], ["O", 0.8359, 0.0927, 0.8886], ["Si", 0.318, 0.0155, 0.8037], ["O", 0.9476, 0.8188, 0.9759], ["O", 0.0664, 0.1812, 0.5753], ["O", 0.6927, 0.4651, 0.7726], ["O", 0.545, 0.9582, 0.507], ["O", 0.263, 0.6817, 0.4869], ["O", 0.8508, 0.5178, 0.5859], ["O", 0.2115, 0.2199, 0.7076], ["O", 0.0504, 0.585, 0.8591], ["O", 0.8879, 0.3548, 0.9764], ["O", 0.1579, 0.2435, 0.5051], ["Si", 0.3237, 0.159, 0.7248], ["Si", 0.8819, 0.4139, 0.9341], ["Si", 0.9047, 0.9944, 0.508], ["O", 0.6181, 0.0826, 0.4494], ["O", 0.5378, 0.6105, 0.8033], ["Si", 0.6368, 0.7783, 0.9418], ["O", 0.6102, 0.7232, 0.7447], ["O", 0.4272, 0.0783, 0.6045], ["Si", 0.5122, 0.8509, 0.5385], ["O", 0.6786, 0.6873, 0.9104], ["O", 0.8737, 0.7218, 0.5563], ["O", 0.6241, 0.1363, 0.9825], ["O", 0.399, 0.7631, 0.7704], ["Al", 0.6495, 0.0693, 0.5009], ["O", 0.0628, 0.4865, 0.756], ["O", 0.0611, 0.0607, 0.7176], ["O", 0.0432, 0.1952, 0.6549], ["O", 0.8354, 0.6093, 0.8706], ["O", 0.9136, 0.9595, 0.829], ["O", 0.0091, 0.2769, 0.7264], ["O", 0.7209, 0.8769, 0.9535], ["Si", 0.8466, 0.8268, 0.6626], ["O", 0.6421, 0.4484, 0.6141], ["Si", 0.045, 0.2167, 0.5292], ["O", 0.2294, 0.1298, 0.6255], ["Si", 0.8268, 0.5951, 0.5487], ["Al", 0.7084, 0.0701, 0.7472], ["O", 0.2332, 0.5986, 0.718], ["O", 0.656, 0.3811, 0.6882], ["O", 0.5544, 0.2064, 0.8349], ["O", 0.6603, 0.2184, 0.902], ["O", 0.2078, 0.6674, 0.7946], ["Si", 0.1077, 0.0792, 0.9262], ["O", 0.3751, 0.8455, 0.9776], ["O", 0.2393, 0.1172, 0.9204], ["O", 0.5356, 0.858, 0.6484], ["Si", 0.3987, 0.3816, 0.7654], ["Si", 0.3951, 0.5666, 0.6269], ["Al", 0.827, 0.5185, 0.7662], ["O", 0.073, 0.5695, 0.6196], ["O", 0.902, 0.5117, 0.8082], ["Si", 0.3883, 0.8289, 0.9287], ["Si", 0.6357, 0.6608, 0.5011], ["O", 0.1403, 0.6604, 0.9932], ["O", 0.0916, 0.6287, 0.4442], ["O", 0.3779, 0.8898, 0.5347], ["Si", 0.0204, 0.412, 0.721], ["O", 0.3726, 0.5229, 0.9555], ["Si", 0.1342, 0.6353, 0.4899], ["Si", 0.4008, 0.9745, 0.4968], ["O", 0.7607, 0.808, 0.6987], ["O", 0.9135, 0.9339, 0.4627], ["Si", 0.6167, 0.4911, 0.6612]]}, "definitions": "The barrier for holes is the channel's valence edge less the insulator's, and that for electrons is the insulator's conduction edge less the channel's. By our own rule, the glass's valence edge passes over one filled level for every 20 anions, which in oxides usually puts it 0.2 to 0.7 eV under the highest, and with nitrogen can put it further. Its conduction edge passes over up to as many empty levels that are spread over fewer than ten atoms.", "run_times": ["r²SCAN and HSE06 on the channel's crystal in our DFT code (8 atoms): 279 s on 16 vCPUs (AMD EPYC).", "melt, quench and vibrations of the glass with PET-MAD, 6 runs (118 atoms): 2,426 to 2,746 s each on 4 vCPUs (AMD EPYC).", "r²SCAN relaxation of the glass in our DFT code, 6 runs (118 atoms): 82 to 181 s each on 16 vCPUs (AMD EPYC, Intel Xeon).", "levels of the glass in our DFT code, once with HSE06 and twice with dielectric-dependent PBE0, 6 runs (118 atoms): 219 to 574 s each on 16 vCPUs (AMD EPYC, Intel Xeon).", "melt and quench of the insulator on the channel with PET-MAD, 10 runs (262 atoms): 736 to 3,142 s each on 16 vCPUs (AMD EPYC, Intel Xeon).", "r²SCAN relaxation of the stack in our DFT code, 10 runs (262 atoms): 263 to 1,569 s each on 16 vCPUs (AMD EPYC, Intel Xeon)."]}